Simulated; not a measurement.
{"formula": "SrCaAgSi3", "space_group": "Fmmm", "property": "relaxed structure and formation energy", "method": {"name": "r²SCAN", "program": "dft", "known_error": "On alloys and other crystals with few anions or none in our tests, it missed measured formation enthalpies by 0.05 eV per atom and volumes by 1.5% on average. Its competing phases and elements may have used any of our builds. Put on one zero, their energies agreed within 0.13 meV per atom in nine of ten, but about one magnetic run in fifty ended in another state."}, "notes": ["A learned potential took the relaxation's first steps, and DFT finished it. No distortion of lower symmetry was looked for, except any that an order of spins or orbitals brings, so the crystal may be unstable against one.", "The hull is built from a list of measured and predicted phases of these elements, in the same method. Most of those were relaxed by a learned potential and then loosely by DFT, which in a few left the potential's cell as it was.", "In our tests the cohesive energies of 22 transition metals missed by 0.4 eV per atom on average, and a compound carries its elements' errors in proportion.", "The states at the Fermi level are averaged over about 0.1 eV.", "A label such as Si1 counts that element's sites, in the structure's order.", "The formation energy is relative to fcc Sr (ferromagnetic in r²SCAN, unlike the real metal; the moments lower that metal by about 8 meV per Sr atom), fcc Ca, fcc Ag and diamond Si.", "Our list of phases has no other structure of this formula, so none was compared."], "values": {"formation_energy_eV_per_atom": -0.515, "energy_above_hull_meV_per_atom": 9, "cohesive_energy_eV_per_atom": 3.97, "band_gap_eV": 0.0, "states_at_fermi_level_per_eV_per_atom": 0.14, "unenhanced_sommerfeld_coefficient_mJ_per_K2_per_mol_of_atoms": 0.32, "density_g_per_cm3": 3.89, "volume_Å3_per_atom": 22.73, "magnetic_order": "none", "dimensions_of_bonding": 3, "is_polar": false, "nearest_neighbours_Å": {"Si–Si": 2.32, "Ag–Si": 2.48, "Ca–Si": 3.2, "Sr–Ag": 3.31}, "neighbours": {"Sr": "4 Ag at 3.31 Å and 8 Si (4 at 3.33 and 4 at 3.34 Å)", "Ca": "10 Si (2 at 3.20, 4 at 3.22 and 4 at 3.34 Å) and 2 Ag at 3.31 Å", "Ag": "3 Si (2 at 2.48 and 1 at 2.54 Å), 2 Ca at 3.31 Å and 4 Sr at 3.31 Å", "Si1": "2 Si at 2.35 Å, 1 Ag at 2.54 Å, 2 Ca at 3.20 Å and 4 Sr at 3.33 Å", "Si2": "2 Si at 2.32 and 2.35 Å, 1 Ag at 2.48 Å, 4 Ca (2 at 3.22 and 2 at 3.34 Å) and 2 Sr at 3.34 Å"}, "lowest_mixture_of_other_formulas": [{"formula": "Ca2AgSi3", "space_group": "Fmmm", "share_of_atoms": 0.5, "formation_energy_eV_per_atom": -0.516, "structure_is_from": "the Materials Project"}, {"formula": "Sr2AgSi3", "space_group": "Fmmm", "share_of_atoms": 0.5, "formation_energy_eV_per_atom": -0.532, "structure_is_by_analogy": true}], "energy_above_that_mixture_meV_per_atom": 9}, "structure": {"cell": {"a": 8.377, "b": 8.966, "c": 14.529}, "sites": [["Sr", "8f", 0.25, 0.25, 0.25], ["Ca", "8h", 0, 0.2452, 0], ["Ag", "8i", 0, 0, 0.3353], ["Si", "8i", 0, 0, 0.1603], ["Si", "16n", 0.2438, 0, 0.0798]], "relaxed_in": "r²SCAN", "before_relaxation": {"source": "a calculated one from the Open Quantum Materials Database", "space_group": "Fmmm", "cell": {"a": 8.419, "b": 8.93, "c": 14.584}, "sites": [["Sr", "8f", 0.25, 0.25, 0.25], ["Ca", "8h", 0, 0.2457, 0], ["Ag", "8i", 0, 0, 0.3352], ["Si", "8i", 0, 0, 0.1598], ["Si", "16n", 0.2435, 0, 0.0796]]}}, "notes_on_the_results": {"notes": ["No moments survive from a start with parallel spins.", "Its electrons could fill whole bands, but these overlap the next by at least 0.92 eV."]}, "run_times": {"relaxation_and_ground_state": ["The learned potential PET-MAD, first guess at the structure, which DFT may not use (12 atoms): 10 s on 4 vCPUs (AMD EPYC).", "r²SCAN single point, 3 runs (12 atoms): from 9 s (128 k-points, light settings) to 16 s (128 k-points, spin-polarised, light settings) on 4 vCPUs (AMD EPYC), summing to 39 s.", "r²SCAN single point (12 atoms, 360 k-points): 12 s on 16 vCPUs (AMD EPYC).", "r²SCAN relaxation (12 atoms, 147 k-points, 5 steps): 7 s on 16 vCPUs (AMD EPYC).", "r²SCAN single point with band energies (12 atoms, 189 k-points, bands at 160 k-points): 13 s on 16 vCPUs (AMD EPYC).", "Together these used 12 vCPU-minutes."]}}